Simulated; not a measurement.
{"formula": "LaScMoO6", "space_group": "P312", "property": "spin–orbit splittings at the band edges", "method": {"name": "r²SCAN with spin–orbit coupling", "program": "dft", "known_error": "In our tests on 11 semiconductors with no atom heavier than tellurium, r²SCAN's split-off energies were typically 5% under the measured ones (in Carrier and Wei, arXiv:cond-mat/0403409), while its gaps are usually too narrow, and its spin splittings have had only one test against measurement (Sakano et al., arXiv:1205.3005)."}, "notes": ["The bands, and so the gap, were made self-consistent with spin–orbit coupling, with no atom moved.", "Coordinates of k are in the reciprocal axes of the conventional cell.", "The remaining notes are on the crystal's structure and ground state.", "The gap in r²SCAN is typically 20 to 30% too narrow, by our tests."], "values": {"r²SCAN_gap_without_the_coupling_eV": 2.94, "r²SCAN_gap_with_the_coupling_eV": 2.94, "valence_top_at": "M", "conduction_bottom_at": "near k = (0.04, 0, 0)", "valence_spin_splitting_meV": 0, "valence_spin_splitting_coefficient_α_eV_Å": "under 0.05", "conduction_spin_splitting_meV": 8, "conduction_spin_splitting_coefficient_α_eV_Å": 0.07}, "structure": {"cell": {"a": 5.301, "c": 5.112}, "sites": [["La", "1a", 0, 0, 0], ["Sc", "1d", "1/3", "2/3", 0.5], ["Mo", "1f", "2/3", "1/3", 0.5], ["O", "6l", 0.3808, 0.0236, 0.7123]], "relaxed_in": "r²SCAN", "starting_structure": "a calculated one from the Alexandria database"}, "ground_state": {"method": "r²SCAN", "program": "dft", "energy_above_hull_meV_per_atom": 66, "magnetic_order": "none"}, "notes_on_the_results": {"notes": ["Without the coupling, neither edge is a threefold level that lies clear of the other bands, so no split-off energy is given.", "Spins at the valence edge: the band's two branches lie within 1 meV of each other. Near M they have no splitting that is linear in k, or one with a coefficient under 0.05 eV Å. The fit gives about 0.029, which is too small to be resolved here.", "Spins at the conduction edge: the band's two branches lie 8.1 meV apart. The edge lies 0.057 Å⁻¹ from Γ, where time reversal makes them meet, and under 1 meV lower than the band there. Near Γ they part by 2αk, with a linear coefficient α of 0.07 eV Å across [0 0 1] and under 0.05 along it. The spins point towards the point or away from it, in a radial pattern, one way where k lies along [0 0 1] and the other way where it lies across that. Their component along any one axis makes up at most 47% of their squared length, with each direction of k weighted by its splitting squared. Rashba's pattern makes up 0% of the spins' squared length, with the same weights."]}, "run_times": {"this_property": ["r²SCAN+SOC single point with band energies (9 atoms, 81 k-points, with a search for the band edges over many further k-points): 18 s on 16 vCPUs (AMD EPYC)."]}}